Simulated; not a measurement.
{"formula": "Ti2MnFePt2Al2", "space_group": "P-4m2", "property": "magnetic moments under pressure", "method": {"name": "r²SCAN, from cells of slightly less and more volume with the shape and atoms relaxed, at 0 K", "program": "dft", "known_error": "In our tests of r²SCAN on three strongly magnetic metals, the net moment's fall with pressure was within 12% of the measured one in two of them, but three times too small in YFe₂, and in 29 crystals whose d ln m/d ln V was 1 or more, another meta-GGA found no magnetic order in half, and typically differed by a factor of two in the rest."}, "notes": ["The values leave out spin–orbit coupling.", "The remaining notes are on the crystal's structure and ground state.", "r²SCAN puts the magnetic metals Cr, Fe and Co too low in energy beside many of their compounds, so one that has been made can seem unstable, most of all where that element is among its competing phases.", "r²SCAN can give a metal moments that are too large, or that the real one lacks, and can choose the wrong order."], "structure": {"cell": {"a": 4.265, "c": 6.029}, "sites": [["Ti", "2g", 0, 0.5, 0.2502], ["Mn", "1a", 0, 0, 0], ["Fe", "1c", 0.5, 0.5, 0.5], ["Pt", "1b", 0.5, 0.5, 0], ["Pt", "1d", 0, 0, 0.5], ["Al", "2g", 0, 0.5, 0.7493]], "relaxed_in": "r²SCAN", "starting_structure": "a calculated one from the Open Quantum Materials Database"}, "values": {"log_moment_slope_with_log_volume": 1.85, "hydrostatic_bulk_modulus_GPa": 196}, "ground_state": {"method": "r²SCAN", "program": "dft", "energy_above_hull_meV_per_atom": 24, "magnetic_order": "antiferromagnetic"}, "notes_on_the_results": {"notes": ["With 2% less and more volume (steps of 0.02 in ln V), and the shape and atoms relaxed, in the same magnetic order, the pressure changes by +4.10 and −3.74 GPa, which is a bulk modulus of 196 GPa. Each 1% of volume changes a by 0.33% and c by 0.34%.", "The integral of the spin density's size, which is 0.30 μB per atom, changes by −3.57% when squeezed and by +3.85% when stretched, so d ln m/d ln V is 1.85."]}, "run_times": {"this_property": ["r²SCAN relaxation in a fixed cell, 5 runs (16 atoms, 392 k-points, spin-polarised): from 33 s (1 step) to 80 s (4 steps) on 16 vCPUs (AMD EPYC), summing to 4.9 min."]}}